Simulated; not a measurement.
{"formula": "Cs4RbI5", "space_group": "Immm", "property": "effective masses", "method": {"name": "r²SCAN+rVV10 without spin–orbit coupling or phonons, as the bare bands' conductivity masses, averaged over each edge's carriers at 300 K", "program": "The DFT code and BoltzTraP2 26.3.1", "known_error": "We have no test on bands as narrow as its holes', whose masses depend strongly on the functional, and whose real carriers often hop as small polarons, while in our tests the electrons' masses of 12 semiconductors were 8% off HSE06's."}, "notes": ["A carrier's mass is the harmonic mean over directions.", "The distance to the next band is the least at one k-point, among the states within 0.1 eV of the edge.", "Spin–orbit coupling on its heavy atoms can change the masses markedly.", "The remaining notes are on the crystal's structure and ground state.", "The gap of a halide in r²SCAN+rVV10 is typically 25 to 35% too narrow, by our tests.", "With spin–orbit coupling a gap in r²SCAN+rVV10 is usually too narrow, so it needn't be nearer the real one than the gap without."], "structure": {"cell": {"a": 5.363, "b": 7.612, "c": 26.919}, "sites": [["Cs", "4i", 0, 0, 0.1965], ["Cs", "4i", 0, 0, 0.4], ["Rb", "2a", 0, 0, 0], ["I", "2d", 0.5, 0, 0.5], ["I", "4j", 0.5, 0, 0.0938], ["I", "4j", 0.5, 0, 0.2981]], "relaxed_in": "r²SCAN+rVV10", "starting_structure": "a calculated one from the Alexandria database"}, "values": {"electron_mass_mₑ": 0.36, "electron_density_of_states_mass_mₑ": 0.35, "effective_density_of_conduction_states_at_300_K_per_cm3": 5.2e+18, "conduction_bottom_at": "Γ", "distance_to_the_next_conduction_band_eV": 0.41, "hole_mass_mₑ": 3.0, "hole_masses_by_direction_mₑ": {"along a": 2.9, "along b": 2.9, "along c": 3.3}, "hole_density_of_states_mass_mₑ": 5.7, "effective_density_of_valence_states_at_300_K_per_cm3": 3.4e+20, "valence_top_at": "Γ", "distance_to_the_next_valence_band_eV": 0.0}, "ground_state": {"method": "r²SCAN+rVV10", "program": "dft", "energy_above_hull_meV_per_atom": 36, "magnetic_order": "none"}, "run_times": {"this_property": ["r²SCAN+rVV10 single point with band energies (10 atoms, 15 k-points, bands at 24 k-points): 17 s on 4 vCPUs (Intel Xeon).", "r²SCAN+rVV10 single point with band energies, 5 runs (10 atoms, 15 k-points): from 8 s (bands at 112 k-points) to 48 s (bands at 320 k-points) on 16 vCPUs, summing to 2.4 min.", "BoltzTraP2, band interpolation and Boltzmann transport (10 atoms, 15 bands, 416 irreducible k-points): 14 s on 4 vCPUs (AMD EPYC).", "Together these used 41 vCPU-minutes."]}}